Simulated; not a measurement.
{"material": "amorphous Ba₃₈B₃₁Si₃₁ oxide", "nominal_atomic_percent": {"B": 12.58, "Ba": 15.42, "O": 59.43, "Si": 12.58}, "how_its_cells_were_made": "The learned potential PET-MAD-S 1.6 cooled 6 melts of about 97 atoms (starting temperature 4000 to 4500 K) at 110 to 120 K/ps, with its pressure corrected to DFT's, to 45% of their starting temperature, and then to 300 K in a few ps. VASP, in r²SCAN+rVV10 without spin, then relaxed each glass's atoms and volume at 0 K. Springs kept the hot anions from pairing. So fast a quench leaves more disorder than a real glass has, and the composition may really crystallise or unmix.", "cell": "Number 5 of 6. One cell's values scatter about the glass's.", "atoms_in_the_cell": {"B": 12, "Ba": 15, "O": 57, "Si": 12}, "structure": {"method": "A learned potential's quench, last relaxed in r²SCAN+rVV10 by our DFT code.", "cubic_cell_side_angstrom": 11.357, "positions_angstrom": {"B": [[10.15, 6.18, 8.97], [5.8, 2.46, 4.03], [0.94, 9.26, 0.84], [8.43, 2.85, 10.96], [9.15, 1.1, 4.35], [4.93, 9.73, 9.63], [7.53, 8.81, 5.39], [2.34, 2.25, 1.15], [1.38, 3.74, 10.95], [10.75, 5.34, 11.18], [11.15, 2.33, 4.59], [10.58, 1.84, 9.73]], "Ba": [[8.22, 1.57, 7.99], [4.73, 9.62, 5.97], [4.94, 3.48, 9.68], [10.23, 4.94, 2.97], [4.08, 10.62, 1.12], [10.87, 0.99, 1.26], [1.24, 3.89, 7.61], [7.21, 6.47, 0.14], [8.94, 9.21, 2.59], [9.94, 9.36, 9.56], [1.11, 0.35, 7.78], [3.77, 5.37, 5.2], [2.18, 0.61, 4.25], [7.85, 5.49, 7.03], [2.91, 6.2, 0.42]], "O": [[5.32, 6.04, 9.37], [7.1, 9.54, 4.38], [3.1, 7.51, 9.36], [5.17, 4.85, 1.18], [5.75, 2.18, 5.34], [8.97, 6.76, 9.13], [4.42, 7.13, 7.02], [8.06, 2.58, 0.97], [1.07, 5.65, 5.82], [9.73, 2.44, 10.74], [11.1, 5.95, 9.97], [10.57, 5.68, 7.72], [11.17, 7.92, 6.6], [9.7, 2.36, 4.67], [4.79, 3.21, 3.42], [5.67, 1.77, 7.93], [0.41, 8.03, 4.13], [3.07, 3.39, 1.5], [10.3, 9.86, 5.06], [4.62, 8.06, 1.38], [9.62, 5.49, 0.49], [3.82, 3.35, 6.91], [0.52, 1.99, 5.69], [5.72, 10.52, 10.4], [11.06, 9.66, 0.63], [7.35, 7.45, 5.44], [11.13, 0.66, 10.03], [5.31, 7.23, 3.88], [5.38, 2.19, 1.05], [1.13, 9.37, 8.77], [2.25, 4.21, 10.06], [3.58, 10.04, 9.68], [10.72, 2.51, 8.56], [8.12, 9.38, 6.53], [7.58, 3.37, 10.07], [1.55, 9.9, 5.73], [4.14, 9.64, 3.5], [6.94, 0.12, 1.11], [2.43, 1.06, 1.73], [9.99, 10.93, 7.49], [7.8, 9.17, 0.16], [1.52, 9.28, 2.14], [9.78, 5.94, 5.3], [1.9, 8.83, 11.26], [3.76, 0.71, 6.32], [8.18, 0.03, 10.05], [9.28, 0.48, 3.18], [0.75, 6.72, 1.9], [8.57, 0.45, 5.47], [7.79, 6.74, 2.83], [0.35, 2.57, 3.38], [2.89, 7.31, 3.29], [5.39, 8.68, 8.9], [1.52, 2.42, 0.06], [0.39, 4.43, 0.27], [6.56, 5.13, 4.77], [6.77, 1.89, 3.21]], "Si": [[0.29, 8.97, 5.46], [6.88, 1.68, 1.59], [4.57, 7.22, 8.6], [4.69, 1.99, 6.66], [6.82, 6.55, 4.1], [1.37, 7.79, 2.87], [2.31, 8.93, 9.67], [11.02, 6.31, 6.22], [4.67, 3.5, 1.8], [9.27, 10.5, 6.15], [4.33, 8.13, 2.95], [7.27, 10.6, 11.06]]}}, "density": {"method": "The volume that VASP's r²SCAN+rVV10 gave after the learned potential's quench.", "known_error": "It was 4% from the measured density (root mean square) in 45 oxide glasses and dense films.", "g_per_cm3": 3.9}, "thermal_conductivity": {"method": "Calculated by the harmonic theory of Allen and Feldman, in r²SCAN+rVV10 without spin, by our plane-wave PAW DFT code. That relaxed the cell's atoms again at its volume, to 0.003 eV/Å, and found its force constants by perturbation theory, at 500 eV and Γ. They were interpolated to 4×4×4 wavevectors, with the long-ranged forces of the Born charges. A mode's diffusivity sums its couplings to the others by the heat flux, and we gave that sum's delta function a Gaussian's standard deviation of 1.3 meV, which is four spacings of the lower half of the modes. The modes have Bose–Einstein statistics, and the structure is frozen at every temperature. Anharmonicity, the long free paths of sound waves, any electrons' heat and a film's interfaces are left out.", "known_error": "It usually reads low, and it failed its check on films. For about 55 bulk oxide glasses at room temperature, it gave a median 0.8 of the measured value, and 0.65 to 1.1 for eight in ten. About a quarter of those were measured as diffusivities, which we multiplied by our own heat capacities. For 19 oxide and nitride films the median was 0.8 too, but that range was 0.5 to 1.6, and it predicted the changes between one laboratory's films no better than assuming none. In–Zn and In–Ga–Zn oxides read 0.45 to 0.75, and no oxide of Hf or Zr could be checked. Other temperatures are nearly unchecked, and the cold values can be much lower still, as Si₃N₄'s was at 100 K.", "cautions": ["Some of these results are doubtful; see the notes after them."], "at_300_k_w_per_m_k": 0.42, "along_x_y_and_z_at_300_k_w_per_m_k": [0.449, 0.357, 0.455], "by_temperature_w_per_m_k": {"100 K": 0.291, "150 K": 0.345, "200 K": 0.379, "250 K": 0.402, "300 K": 0.42, "400 K": 0.445, "500 K": 0.462, "600 K": 0.474}, "notes_on_the_results": {"cautions": ["In this cell, some interpolated modes away from Γ are imaginary, and are left out."]}}, "dielectric_response": {"method": "Perturbation theory in r²SCAN+rVV10 by our DFT code, on a shifted 2×2×2 mesh, with the ions' part from the harmonic modes at Γ. One soft mode can dominate that part in a cell.", "known_error": "These weren't themselves checked against measurements. In 356 oxide cells both constants were a median 2% above those of a method in VASP, whose static constant erred by about 25% against measured oxides. That one was 1.6 to 1.8 times too high for five of nine films with much La or Zr, and only 0.4 to 0.6 of the four highest measured constants, those of Nb₂O₅, SrTa₂O₆, LaLuO₃ and a bismuth borate.", "electronic_dielectric_constant": 2.72, "static_dielectric_constant": 10.9, "mean_born_charges_e": {"B": 2.12, "Ba": 2.63, "O": -1.78, "Si": 3.05}}, "run_times": ["r²SCAN+rVV10 relaxation, perturbation theory with a field and Allen–Feldman sums in our DFT code (96 atoms): 511 s on 16 vCPUs (AMD EPYC)."]}